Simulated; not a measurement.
{"formula": "SrCaCo(PO4)2", "space_group": "P-1", "property": "dielectric response", "method": {"name": "PBEsol+U (U = 3.32 eV on Co) perturbation theory, at 0 K, in its magnetic order", "program": "dft", "known_error": "In our tests of PBEsol on magnetic insulators, nearly all with a U, the electronic permittivity was typically 17% above the measured one (17 crystals, whose mean errors ran from 5 to 40%), and the static one typically 15% off, mostly too high, and at worst by about 43% (19, many measured at room temperature)."}, "notes": ["The indices and the reflectance, at normal incidence, hold well below the gap and above the vibrations, and the polarisability is by Clausius and Mossotti's relation. A single permittivity is a mean over directions, and the single index and the reflectance follow from the mean electronic permittivity. The principal indices are listed lowest first, and the birefringence is their spread.", "Tensors have x along a and y in the plane of a and b, and a Born tensor is that of the atom at its site's listed position, with a row for each direction of the field. An element's sites are numbered in the structure's order.", "The listed frequencies are harmonic, at Γ and transverse, with each degenerate set given once. Stability away from Γ wasn't calculated.", "The remaining notes are on the crystal's structure and ground state.", "In our tests on oxides, the gap in r²SCAN with a U missed measured ones by 0.5 eV on average, and was about as often too wide as too narrow.", "r²SCAN+U can choose the wrong magnetic order, or give one to a crystal that really has none."], "structure": {"cell": {"a": 5.608, "b": 6.9, "c": 9.411, "alpha": 109.17, "beta": 101.06, "gamma": 99.06}, "sites": [["Sr", "2i", 0.2396, 0.1915, 0.4391], ["Ca", "2i", 0.5069, 0.416, 0.1604], ["Co", "2i", 0.1357, 0.8478, 0.063], ["P", "2i", 0.109, 0.5814, 0.2785], ["P", "2i", 0.3355, 0.0374, 0.7993], ["O", "2i", 0.0686, 0.4124, 0.1134], ["O", "2i", 0.118, 0.4545, 0.6579], ["O", "2i", 0.1222, 0.968, 0.8699], ["O", "2i", 0.1563, 0.8, 0.2661], ["O", "2i", 0.2343, 0.9961, 0.6279], ["O", "2i", 0.3463, 0.5541, 0.3778], ["O", "2i", 0.459, 0.0882, 0.1807], ["O", "2i", 0.4685, 0.272, 0.8986]], "relaxed_in": "r²SCAN+U (U = 2.3 eV on Co)", "starting_structure": "a calculated one from the Materials Project"}, "values": {"static_permittivity": 9.54, "electronic_permittivity": 3.16, "ionic_permittivity": 6.38, "refractive_index": 1.78, "principal_refractive_indices": [1.754, 1.772, 1.802], "birefringence": 0.047, "reflectance_below_the_gap": 0.078, "electronic_polarisability_Å3_per_formula_unit": 16.2, "static_permittivity_tensor": [[11.6, 0.08, 0.1], [0.08, 8.36, -0.33], [0.1, -0.33, 8.64]], "electronic_permittivity_tensor": [[3.22, 0.03, 0.04], [0.03, 3.08, 0.01], [0.04, 0.01, 3.16]], "born_charges_e": [{"site": "Sr", "mean": 2.67, "tensor": [[2.45, 0.08, -0.03], [0.08, 2.56, 0.21], [0.05, 0.15, 3.01]]}, {"site": "Ca", "mean": 2.41, "tensor": [[2.54, -0.1, 0.04], [-0.04, 2.53, 0.14], [-0.02, 0.07, 2.15]]}, {"site": "Co", "mean": 2.23, "tensor": [[2.31, 0.14, 0.15], [0.17, 2.1, -0.27], [0.2, 0.02, 2.29]]}, {"site": "P1", "mean": 3.46, "tensor": [[3.49, -0.02, -0.02], [-0.22, 3.64, 0.27], [-0.13, -0.23, 3.24]]}, {"site": "P2", "mean": 3.47, "tensor": [[3.98, 0.22, 0.13], [0.18, 3.02, -0.03], [0.07, -0.13, 3.41]]}, {"site": "O1", "mean": -1.78, "tensor": [[-1.52, -0.05, -0.06], [0.01, -1.54, -0.85], [0, -0.66, -2.29]]}, {"site": "O2", "mean": -1.75, "tensor": [[-2.39, -0.22, 0.27], [-0.2, -1.29, -0.11], [0.39, 0, -1.58]]}, {"site": "O3", "mean": -1.81, "tensor": [[-2.37, -0.36, 0.52], [-0.3, -1.53, 0.42], [0.42, 0.35, -1.53]]}, {"site": "O4", "mean": -1.77, "tensor": [[-1.16, -0.05, 0.09], [-0.01, -2.67, 0.24], [0.05, 0.25, -1.49]]}, {"site": "O5", "mean": -1.71, "tensor": [[-1.44, -0.08, -0.23], [-0.09, -1.27, 0.34], [-0.21, 0.38, -2.42]]}, {"site": "O6", "mean": -1.8, "tensor": [[-2.06, 0.19, -0.47], [0.24, -1.52, 0.08], [-0.51, 0.22, -1.82]]}, {"site": "O7", "mean": -1.83, "tensor": [[-2.29, 0.36, -0.21], [0.33, -1.92, 0.01], [-0.17, 0, -1.27]]}, {"site": "O8", "mean": -1.78, "tensor": [[-1.54, -0.13, -0.17], [-0.14, -2.11, -0.46], [-0.12, -0.41, -1.68]]}], "infrared_active_frequencies_cm-1": [92, 99, 111, 126, 132, 150, 174, 177, 187, 212, 222, 224, 233, 265, 279, 293, 296, 331, 407, 414, 431, 464, 519, 533, 538, 544, 578, 592, 887, 918, 933, 950, 970, 1021, 1049, 1066], "permittivity_that_each_adds": [0.02, 0.61, 0.92, 0.09, 0.7, 0.22, 0.49, 0.12, 0.38, 0.21, 0.18, 0.29, 0.14, 0.35, 0.24, 0.13, 0.21, 0.14, 0.01, 0.01, 0.03, 0.0, 0.06, 0.1, 0.05, 0.04, 0.04, 0.04, 0.03, 0.12, 0.01, 0.1, 0.09, 0.09, 0.07, 0.08], "other_optical_frequencies_cm-1": [64, 87, 104, 116, 118, 127, 132, 154, 162, 177, 183, 200, 207, 217, 231, 246, 260, 282, 295, 304, 322, 403, 409, 429, 457, 523, 535, 541, 552, 573, 601, 894, 911, 937, 979, 982, 1017, 1056, 1113], "highest_polar_longitudinal_frequency_cm-1": 1126}, "ground_state": {"method": "r²SCAN+U", "program": "dft", "energy_above_hull_meV_per_atom": 18, "magnetic_order": "antiferromagnetic"}, "notes_on_the_results": {"notes": ["Perturbation theory here doesn't take r²SCAN+U with spin, so the crystal was relaxed again in PBEsol+U, with a U of 3.32 eV on Co. These results are for that crystal, and the structure that is given is the one from which it began. The new cell is 0.9% smaller, and its gap on the k-mesh is 2.95 eV.", "Of the 6.38 that the ions add to the mean permittivity, 0.92 comes from the vibration at 111 cm⁻¹ (kinetic energy 41% O, 29% Sr and 18% Co), 0.70 from that at 132 cm⁻¹ (51% O, 29% Sr and 11% P) and 0.61 from that at 99 cm⁻¹ (55% Sr, 24% O and 14% Ca). The polar vibrations' mean frequency, weighted by what each adds and taken over inverse squares, is 158 cm⁻¹.", "The lowest optical vibration's kinetic energy is 50% Sr, 28% O and 11% Ca, and the highest one's 56% O and 43% P.", "The structure's symmetry forbids piezoelectricity."]}, "run_times": {"this_property": ["PBEsol+U single point, 3 runs (52 atoms, spin-polarised): from 39 s (18 k-points) to 3.5 min (64 k-points) on 16 vCPUs, summing to 5.6 min.", "PBEsol+U search for the lowest filling of the orbitals (52 atoms, 8 k-points, spin-polarised, light settings): 2.8 min on 16 vCPUs (Intel Xeon).", "PBEsol+U relaxation (52 atoms, 18 k-points, spin-polarised, 8 steps): 4.9 min on 16 vCPUs (AMD EPYC).", "PBEsol+U single point with band energies, 2 runs (52 atoms, 64 k-points, spin-polarised): 2.2 min (bands at 76 k-points) and 3.4 min (bands at 29 k-points) on 16 vCPUs.", "PBEsol+U DFPT Γ-point phonons, permittivity and Born charges with their ground state (52 atoms, 36 k-points, spin-polarised): 14 h on 16 vCPUs (AMD EPYC).", "Together these used 222 vCPU-hours."]}}